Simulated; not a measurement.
{"formula": "Nd2Zr2O7", "space_group": "Fd-3m", "property": "lattice thermal conductivity", "of": {"temperature_K": 600}, "method": {"name": "the phonons' Boltzmann equation with three-phonon, four-phonon and isotope scattering, and wave-like tunnelling between branches, on forces from r²SCAN", "program": "Our DFT code, phono3py 4.13 and FourPhonon 1.3, with our own scripts for the force constants", "known_error": "In our tests near 300 K, some in PBEsol, crystals that were too anharmonic for this method or had imaginary modes came out at 0.3 to 4 times the measured value."}, "notes": ["Wavevectors q are in the reciprocal axes of the conventional cell.", "Our tests of these vibrations against measurement had no crystal with a partly filled 4f shell in the core.", "The remaining notes are on the crystal's structure and ground state.", "Nd is calculated as trivalent, with its 4f electrons held in the core, so their moment and levels are left out. Its PAW file is pslibrary's, regenerated with an added f projector that was set by agreement with VASP.", "The gap in r²SCAN is usually too narrow, but the 4f levels that are left out, above all Pr's and Tb's, can really lie inside a wide gap, and make the real one narrower still."], "caution": "Some of these results are doubtful; see the notes after them.", "structure": {"origin_choice": 2, "cell": {"a": 10.709}, "sites": [["Nd", "16c", 0, 0, 0], ["Zr", "16d", 0.5, 0.5, 0.5], ["O", "8a", 0.125, 0.125, 0.125], ["O", "48f", 0.4157, 0.125, 0.125]], "relaxed_in": "r²SCAN", "starting_structure": "a measured one from the Crystallography Open Database"}, "values": {"conductivity_W_per_m_K": null}, "ground_state": {"method": "r²SCAN", "program": "our DFT code", "energy_above_hull_meV_per_atom": 0, "magnetic_order_without_4f_moments": "none"}, "notes_on_the_results": {"notes": ["The conductivity isn't settled, since at 600 K the calculated widths of its phonons are on average 17.3% of their frequencies, counting none as over 100%, and we trust this perturbation theory only up to 8%. The fitted force constants give no imaginary phonon.", "The solution itself came to 1.26 W/(m K), as a mean over directions. That and the figures below may be far off, and count as no values. In our tests, crystals that were too anharmonic mostly came out at 0.4 to 0.9 times their measured conductivities, but CuI at 4 times. The force constants were fitted to the forces in 32 randomly displaced supercells, with Born charges found by perturbation theory in our DFT code with r²SCAN.", "The heat capacity is 2.79 MJ/(m³ K). In displacements as large as classical thermal motion's, the cubic forces are 20% of the harmonic ones. The strongest bonds set that figure, which says little of a loosely held atom. Over all the modes, most of which carry little heat, the phonons' widths are on average 17.3% of their frequencies. Four-phonon collisions make 18% of the scattering of those that carry the heat.", "Half of the heat is carried by phonons below 52 cm⁻¹, and nine tenths below 279, in a spectrum that reaches 760. Half is carried by free paths of over 14 nm, in modes that hold 0.14% of the heat capacity. Half is carried by phonons that are faster than 3.4 km/s, and half by those that live longer than 2.5 ps. These medians follow whichever modes still carry the heat, so more scattering can raise them.", "By frequency, in steps of 50 cm⁻¹ from zero, the shares of the heat are 38, 32, 6, 7, 3, 5, 2 and 2%, with 5% above 400. By branch, counted from the lowest at each wavevector, the first 6 carry 19, 19, 2, 1, 1 and 26%, and the other 60 together 32%.", "These are the 8 modes with the largest shares of the heat on this mesh of 343 wavevectors, each with its number of equivalent wavevectors, its frequency, speed and lifetime, and their joint share: branch 1 at q = (1/7, 1/7, 1/7), ×8, 29 cm⁻¹, 3.4 km/s, 12 ps, 15.0%; branch 2 at q = (1/7, 1/7, 1/7), ×8, 29 cm⁻¹, 3.4 km/s, 12 ps, 15.0%; branch 6 at q = (1/7, 1/7, 1/7), ×8, 52 cm⁻¹, 6.4 km/s, 2.9 ps, 13.3%; branch 6 at q = (2/7, 0, 0), ×6, 59 cm⁻¹, 6.0 km/s, 3.4 ps, 9.5%; branch 1 at q = (2/7, 0, 0), ×6, 33 cm⁻¹, 3.4 km/s, 3.7 ps, 3.3%; branch 2 at q = (2/7, 0, 0), ×6, 33 cm⁻¹, 3.4 km/s, 3.7 ps, 3.3%; branch 6 at q = (2/7, 2/7, 0), ×12, 80 cm⁻¹, 5.3 km/s, 0.82 ps, 2.9%; branch 7 at q = (3/7, 1/7, 1/7), ×24, 90 cm⁻¹, 4.3 km/s, 0.38 ps, 1.6%. The modes nearest Γ also stand for the longer waves that the mesh misses, so their shares, and those of the lowest frequencies, depend on the mesh. The four-phonon rates are sampled at random, so the lifetime and share of a mode that is scattered mostly that way can be far off.", "It would be 15% higher without four-phonon scattering, the same with one isotope of each element, and the same by relaxation times. Tunnelling between modes gives 59% of it, or 0.74 W/(m K), which is left out of the shares of the heat above. Our own correction for the longest sound waves, which phono3py's mesh samples poorly, gives 10% of the conductivity. In grains of 100 nm, whose walls scatter every phonon, it is 1.17 W/(m K), or 93% as much. That includes 0.74 W/(m K) of tunnelling, which was calculated again with the walls' scattering added to the modes' widths. Of the heat in those grains, tunnelling aside, half is carried below 58 cm⁻¹ and nine tenths below 316, and the lowest three branches carry 33%. Tunnelling isn't calculated again for the mean values without four-phonon scattering and with one isotope of each element, but is held at 0.74 W/(m K).", "By the fitted force constants, the lowest optical mode at Γ is 45 cm⁻¹, with 99% of its kinetic energy on Nd; and the lowest mode of the waves that double the cell, at L, is 47 cm⁻¹, moving the atoms mostly across the wavevector, with 100% of its kinetic energy on Nd. A mode can be low because its atoms are heavy, so these shares needn't show which atom is held most loosely.", "At 600 K its phonons are strongly damped. Heat then also shifts their frequencies, which is left out, and can change the value by a third or more. The 4f levels of Nd, which scatter phonons and hold heat in a real crystal, are left out.", "A separate calculation of its harmonic spectrum, by frozen waves, found no imaginary mode at its own wavevectors.", "The remaining notes are on the crystal's structure and ground state.", "Learned potentials relaxed some other structures of this formula and put them higher, and DFT didn't calculate them, so one may still be lower."]}, "run_times": {"this_property": ["Drawing of randomly displaced supercells: 1 s on 4 vCPUs (Intel Xeon).", "Our DFT code, r²SCAN single point, 24 runs: from 11 s (110 atoms, 2 k-points) to 47 s (110 atoms, 2×2×2 k-mesh) on 16 vCPUs (AMD EPYC), summing to 6.7 min.", "Our DFT code, r²SCAN single point, 12 runs: from 25 s (66 atoms, 4 k-points) to 34 s (88 atoms, 2 k-points) on 4 vCPUs (AMD EPYC), summing to 6.0 min.", "Our DFT code, r²SCAN DFPT permittivity and Born charges with their ground state (22 atoms, 3×3×3 k-mesh, 4×4×4 k-mesh for the field's response in a reduced basis): 93 s on 16 vCPUs (Intel Xeon).", "phono3py and FourPhonon, phonon Boltzmann transport with three-phonon scattering and randomly sampled four-phonon processes, after a fit of force constants to given forces (22 atoms, 343 three-phonon q-points): 87 s on 16 vCPUs (AMD EPYC).", "Together these used 3.0 vCPU-hours."]}}